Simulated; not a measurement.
{"material": "amorphous Sr₀.₈Mg₀.₂O₁ on GaN", "family": "amorphous insulators on GaN and silicon carbide", "design": {"channel": "GaN", "host": "Sr", "guest": "Mg", "share": 0.2, "nitrogen": 0}, "what": "one periodic stack of amorphous Sr₀.₈Mg₀.₂O₁ and GaN(0001), with two interfaces", "formula": "Ga120Mg11Sr44H18N120O64", "method": "Quenched from the melt with the learned potential PET-MAD, and partly relaxed in r²SCAN with the channel's inner planes held. The barriers use this stack's line-up, HSE06 edges for the channel, and dielectric-dependent PBE0 edges for the vibrating glass. The channel is two mirrored halves, whose backs are capped with hydrogen and face each other across a gap.", "check_against_measurements": {"summary": "Barriers for holes were compared with 18 photoemission values from three groups, mostly of simple oxides on GaN. A change of insulator within one group's values was 0.63 eV off, against 1.03 eV for predicting no change, but among the metal oxides alone it was hardly better than predicting no change. Barriers for electrons failed the same check (1.6 eV off, no better than no change), and oxynitrides, the interface's own dipole and the other properties are unchecked.", "properties": {"barrier for holes": {"bar": "missed, with an error in a change of 0.63 eV, where 0.5 was allowed and predicting no change gives 1.03", "least_change_taken_as_resolved": "0.65 eV"}}, "failed": {"barrier for electrons": "an error in a change of 1.63 eV, against a bar of 0.50 and 1.60 for predicting no change"}}, "known_limit": "Against 12 measured cases on GaN and SiC, ten of this method's conduction edges were within about 0.8 eV, as often high as low. MgO's was about 3 eV too low, and that of an oxide of Al and Ti 1.5 eV too high. So a change in the barrier for electrons between insulators was no better than predicting none.", "caveats": ["By our own rule, a cell is partly crystallised if its cations' strongest Bragg peak is over half a perfect crystal's. Glassy ones have 0.15 to 0.4 of it, and some lie between.", "The hybrid's gaps of these glasses can miss those of real films by about 2 eV either way. Silica's is 9.9 eV against a measured 8.9 (Afanas'ev and Stesmans, 2000), and MgO's barriers on GaN are 2.3 eV for holes and 0.1 for electrons, against a measured 1.2 and 2.8 (Supardan and colleagues, 2019)."], "quench_ps": 13.8, "partly_crystallised": false, "strongest_bragg_peak_of_the_cations": 0.381, "barriers_ev": {"electrons": 2.016, "holes": -0.588}, "r2scan_gap_at_one_k_point_ev": 0.541, "largest_force_left_ev_angstrom": 0.206, "structure_from_learned_potential": {"lattice_angstrom": [[9.567, 5.524, 0.0], [-9.567, 5.524, 0.0], [0.0, 0.0, 51.591]], "sites_fractional": [["Ga", 0.9876, 0.4892, 0.5468], ["Ga", 0.1714, 0.8332, 0.5458], ["Ga", 0.9968, 0.0013, 0.5353], ["Ga", 0.1743, 0.3443, 0.5459], ["Ga", 0.3351, 0.6681, 0.537], ["Ga", 0.326, 0.1619, 0.5472], ["Ga", 0.509, 0.5007, 0.5469], ["Ga", 0.6547, 0.8235, 0.5451], ["Ga", 0.5077, 0.0135, 0.5467], ["Ga", 0.6705, 0.3349, 0.5352], ["Ga", 0.838, 0.678, 0.5461], ["Ga", 0.8415, 0.1622, 0.5462], ["N", 0.1606, 0.6591, 0.5326], ["N", 0.336, 0.0029, 0.5327], ["N", 0.1664, 0.1723, 0.5318], ["N", 0.3447, 0.5042, 0.5313], ["N", 0.4983, 0.8419, 0.5314], ["N", 0.4962, 0.328, 0.5323], ["N", 0.6677, 0.665, 0.5318], ["N", 0.8232, 0.9895, 0.5305], ["N", 0.678, 0.1698, 0.5311], ["N", 0.8346, 0.5092, 0.5313], ["N", 0.0067, 0.8368, 0.5312], ["N", 0.0033, 0.3331, 0.5324], ["Ga", 0.1639, 0.6655, 0.4936], ["Ga", 0.334, 0.0006, 0.4947], ["Ga", 0.1693, 0.1699, 0.4932], ["Ga", 0.335, 0.4988, 0.4931], ["Ga", 0.5017, 0.8364, 0.4931], ["Ga", 0.4968, 0.3328, 0.4934], ["Ga", 0.6668, 0.6662, 0.4942], ["Ga", 0.8296, 0.9988, 0.4927], ["Ga", 0.6679, 0.1641, 0.493], ["Ga", 0.8364, 0.504, 0.493], ["Ga", 0.0007, 0.8313, 0.493], ["Ga", 0.0004, 0.3333, 0.4946], ["N", 0.0, 0.5, 0.4811], ["N", 0.1667, 0.8333, 0.4811], ["N", 0.0, 0.0, 0.4811], ["N", 0.1667, 0.3333, 0.4811], ["N", 0.3333, 0.6667, 0.4811], ["N", 0.3333, 0.1667, 0.4811], ["N", 0.5, 0.5, 0.4811], ["N", 0.6667, 0.8333, 0.4811], ["N", 0.5, 0.0, 0.4811], ["N", 0.6667, 0.3333, 0.4811], ["N", 0.8333, 0.6667, 0.4811], ["N", 0.8333, 0.1667, 0.4811], ["Ga", 0.0, 0.5, 0.4432], ["Ga", 0.1667, 0.8333, 0.4432], ["Ga", 0.0, 0.0, 0.4432], ["Ga", 0.1667, 0.3333, 0.4432], ["Ga", 0.3333, 0.6667, 0.4432], ["Ga", 0.3333, 0.1667, 0.4432], ["Ga", 0.5, 0.5, 0.4432], ["Ga", 0.6667, 0.8333, 0.4432], ["Ga", 0.5, 0.0, 0.4432], ["Ga", 0.6667, 0.3333, 0.4432], ["Ga", 0.8333, 0.6667, 0.4432], ["Ga", 0.8333, 0.1667, 0.4432], ["N", 0.1667, 0.6667, 0.4308], ["N", 0.3333, 1.0, 0.4308], ["N", 0.1667, 0.1667, 0.4308], ["N", 0.3333, 0.5, 0.4308], ["N", 0.5, 0.8333, 0.4308], ["N", 0.5, 0.3333, 0.4308], ["N", 0.6667, 0.6667, 0.4308], ["N", 0.8333, 1.0, 0.4308], ["N", 0.6667, 0.1667, 0.4308], ["N", 0.8333, 0.5, 0.4308], ["N", 0.0, 0.8333, 0.4308], ["N", 1.0, 0.3333, 0.4308], ["Ga", 0.1667, 0.6667, 0.3928], ["Ga", 0.3333, 1.0, 0.3928], ["Ga", 0.1667, 0.1667, 0.3928], ["Ga", 0.3333, 0.5, 0.3928], ["Ga", 0.5, 0.8333, 0.3928], ["Ga", 0.5, 0.3333, 0.3928], ["Ga", 0.6667, 0.6667, 0.3928], ["Ga", 0.8333, 1.0, 0.3928], ["Ga", 0.6667, 0.1667, 0.3928], ["Ga", 0.8333, 0.5, 0.3928], ["Ga", 0.0, 0.8333, 0.3928], ["Ga", 1.0, 0.3333, 0.3928], ["N", 0.0, 0.5, 0.3804], ["N", 0.1667, 0.8333, 0.3804], ["N", 0.0, 0.0, 0.3804], ["N", 0.1667, 0.3333, 0.3804], ["N", 0.3333, 0.6667, 0.3804], ["N", 0.3333, 0.1667, 0.3804], ["N", 0.5, 0.5, 0.3804], ["N", 0.6667, 0.8333, 0.3804], ["N", 0.5, 0.0, 0.3804], ["N", 0.6667, 0.3333, 0.3804], ["N", 0.8333, 0.6667, 0.3804], ["N", 0.8333, 0.1667, 0.3804], ["Ga", 0.0, 0.5, 0.3425], ["Ga", 0.1667, 0.8333, 0.3425], ["Ga", 0.0, 0.0, 0.3425], ["Ga", 0.1667, 0.3333, 0.3425], ["Ga", 0.3333, 0.6667, 0.3425], ["Ga", 0.3333, 0.1667, 0.3425], ["Ga", 0.5, 0.5, 0.3425], ["Ga", 0.6667, 0.8333, 0.3425], ["Ga", 0.5, 0.0, 0.3425], ["Ga", 0.6667, 0.3333, 0.3425], ["Ga", 0.8333, 0.6667, 0.3425], ["Ga", 0.8333, 0.1667, 0.3425], ["N", 0.1667, 0.6667, 0.3301], ["N", 0.3333, 1.0, 0.3301], ["N", 0.1667, 0.1667, 0.3301], ["N", 0.3333, 0.5, 0.3301], ["N", 0.5, 0.8333, 0.3301], ["N", 0.5, 0.3333, 0.3301], ["N", 0.6667, 0.6667, 0.3301], ["N", 0.8333, 1.0, 0.3301], ["N", 0.6667, 0.1667, 0.3301], ["N", 0.8333, 0.5, 0.3301], ["N", 0.0, 0.8333, 0.3301], ["N", 1.0, 0.3333, 0.3301], ["H", 0.3333, 1.0, 0.3103], ["H", 0.1667, 0.1667, 0.3103], ["H", 0.3333, 0.5, 0.3103], ["H", 0.5, 0.8333, 0.3103], ["H", 0.6667, 0.6667, 0.3103], ["H", 0.6667, 0.1667, 0.3103], ["H", 0.8333, 0.5, 0.3103], ["H", 0.0, 0.8333, 0.3103], ["H", 1.0, 0.3333, 0.3103], ["Ga", 0.0078, 0.5016, 0.9982], ["Ga", 0.1671, 0.837, 0.9966], ["Ga", 0.0049, 0.0074, 0.9977], ["Ga", 0.162, 0.3282, 0.0078], ["Ga", 0.3373, 0.6694, 0.0097], ["Ga", 0.3404, 0.1649, 0.0001], ["Ga", 0.4986, 0.4928, 0.9978], ["Ga", 0.6689, 0.8359, 0.9974], ["Ga", 0.4909, 0.9942, 1.0], ["Ga", 0.672, 0.3343, 0.9994], ["Ga", 0.8351, 0.6671, 0.0059], ["Ga", 0.8269, 0.1593, 0.9973], ["N", 0.1686, 0.669, 0.0124], ["N", 0.3273, 0.9948, 0.0132], ["N", 0.1741, 0.1683, 0.0135], ["N", 0.3337, 0.4977, 0.0124], ["N", 0.506, 0.8338, 0.0138], ["N", 0.5057, 0.3354, 0.0127], ["N", 0.6641, 0.6646, 0.0106], ["N", 0.8342, 0.9991, 0.0115], ["N", 0.6629, 0.1626, 0.0118], ["N", 0.8418, 0.5025, 0.0125], ["N", 0.0011, 0.8371, 0.0114], ["N", 0.9943, 0.3286, 0.0122], ["Ga", 0.1636, 0.6675, 0.0509], ["Ga", 0.3326, 0.9991, 0.0503], ["Ga", 0.1677, 0.164, 0.0513], ["Ga", 0.335, 0.4988, 0.0521], ["Ga", 0.5044, 0.8373, 0.0516], ["Ga", 0.5009, 0.333, 0.0501], ["Ga", 0.6649, 0.667, 0.0502], ["Ga", 0.8339, 0.0005, 0.0493], ["Ga", 0.6663, 0.1661, 0.0497], ["Ga", 0.8336, 0.4985, 0.0508], ["Ga", 0.0024, 0.8361, 0.0502], ["Ga", 0.9961, 0.3321, 0.0508], ["N", 0.0, 0.5, 0.0627], ["N", 0.1667, 0.8333, 0.0627], ["N", 0.0, 0.0, 0.0627], ["N", 0.1667, 0.3333, 0.0627], ["N", 0.3333, 0.6667, 0.0627], ["N", 0.3333, 0.1667, 0.0627], ["N", 0.5, 0.5, 0.0627], ["N", 0.6667, 0.8333, 0.0627], ["N", 0.5, 0.0, 0.0627], ["N", 0.6667, 0.3333, 0.0627], ["N", 0.8333, 0.6667, 0.0627], ["N", 0.8333, 0.1667, 0.0627], ["Ga", 0.0, 0.5, 0.1007], ["Ga", 0.1667, 0.8333, 0.1007], ["Ga", 0.0, 0.0, 0.1007], ["Ga", 0.1667, 0.3333, 0.1007], ["Ga", 0.3333, 0.6667, 0.1007], ["Ga", 0.3333, 0.1667, 0.1007], ["Ga", 0.5, 0.5, 0.1007], ["Ga", 0.6667, 0.8333, 0.1007], ["Ga", 0.5, 0.0, 0.1007], ["Ga", 0.6667, 0.3333, 0.1007], ["Ga", 0.8333, 0.6667, 0.1007], ["Ga", 0.8333, 0.1667, 0.1007], ["N", 0.1667, 0.6667, 0.1131], ["N", 0.3333, 1.0, 0.1131], ["N", 0.1667, 0.1667, 0.1131], ["N", 0.3333, 0.5, 0.1131], ["N", 0.5, 0.8333, 0.1131], ["N", 0.5, 0.3333, 0.1131], ["N", 0.6667, 0.6667, 0.1131], ["N", 0.8333, 1.0, 0.1131], ["N", 0.6667, 0.1667, 0.1131], ["N", 0.8333, 0.5, 0.1131], ["N", 0.0, 0.8333, 0.1131], ["N", 1.0, 0.3333, 0.1131], ["Ga", 0.1667, 0.6667, 0.151], ["Ga", 0.3333, 1.0, 0.151], ["Ga", 0.1667, 0.1667, 0.151], ["Ga", 0.3333, 0.5, 0.151], ["Ga", 0.5, 0.8333, 0.151], ["Ga", 0.5, 0.3333, 0.151], ["Ga", 0.6667, 0.6667, 0.151], ["Ga", 0.8333, 1.0, 0.151], ["Ga", 0.6667, 0.1667, 0.151], ["Ga", 0.8333, 0.5, 0.151], ["Ga", 0.0, 0.8333, 0.151], ["Ga", 1.0, 0.3333, 0.151], ["N", 0.0, 0.5, 0.1634], ["N", 0.1667, 0.8333, 0.1634], ["N", 0.0, 0.0, 0.1634], ["N", 0.1667, 0.3333, 0.1634], ["N", 0.3333, 0.6667, 0.1634], ["N", 0.3333, 0.1667, 0.1634], ["N", 0.5, 0.5, 0.1634], ["N", 0.6667, 0.8333, 0.1634], ["N", 0.5, 0.0, 0.1634], ["N", 0.6667, 0.3333, 0.1634], ["N", 0.8333, 0.6667, 0.1634], ["N", 0.8333, 0.1667, 0.1634], ["Ga", 0.0, 0.5, 0.2014], ["Ga", 0.1667, 0.8333, 0.2014], ["Ga", 0.0, 0.0, 0.2014], ["Ga", 0.1667, 0.3333, 0.2014], ["Ga", 0.3333, 0.6667, 0.2014], ["Ga", 0.3333, 0.1667, 0.2014], ["Ga", 0.5, 0.5, 0.2014], ["Ga", 0.6667, 0.8333, 0.2014], ["Ga", 0.5, 0.0, 0.2014], ["Ga", 0.6667, 0.3333, 0.2014], ["Ga", 0.8333, 0.6667, 0.2014], ["Ga", 0.8333, 0.1667, 0.2014], ["N", 0.1667, 0.6667, 0.2138], ["N", 0.3333, 1.0, 0.2138], ["N", 0.1667, 0.1667, 0.2138], ["N", 0.3333, 0.5, 0.2138], ["N", 0.5, 0.8333, 0.2138], ["N", 0.5, 0.3333, 0.2138], ["N", 0.6667, 0.6667, 0.2138], ["N", 0.8333, 1.0, 0.2138], ["N", 0.6667, 0.1667, 0.2138], ["N", 0.8333, 0.5, 0.2138], ["N", 0.0, 0.8333, 0.2138], ["N", 1.0, 0.3333, 0.2138], ["H", 0.3333, 1.0, 0.2335], ["H", 0.1667, 0.1667, 0.2335], ["H", 0.3333, 0.5, 0.2335], ["H", 0.5, 0.8333, 0.2335], ["H", 0.6667, 0.6667, 0.2335], ["H", 0.6667, 0.1667, 0.2335], ["H", 0.8333, 0.5, 0.2335], ["H", 0.0, 0.8333, 0.2335], ["H", 1.0, 0.3333, 0.2335], ["Sr", 0.9081, 0.5167, 0.8486], ["Sr", 0.5024, 0.6778, 0.8317], ["O", 0.0022, 0.6782, 0.6895], ["O", 0.6542, 0.0234, 0.6917], ["O", 0.3596, 0.4508, 0.6322], ["O", 0.2071, 0.9218, 0.7943], ["Sr", 0.0908, 0.185, 0.712], ["O", 0.7015, 0.3664, 0.9648], ["O", 0.9134, 0.3059, 0.8559], ["O", 0.9295, 0.6184, 0.7515], ["O", 0.2921, 0.1609, 0.582], ["O", 0.4719, 0.4688, 0.9627], ["Sr", 0.6719, 0.2479, 0.89], ["Sr", 0.6078, 0.6611, 0.9319], ["Sr", 0.2509, 0.8117, 0.8636], ["O", 0.0505, 0.8612, 0.8624], ["O", 0.5466, 0.6754, 0.8874], ["Sr", 0.5146, 0.0894, 0.666], ["Mg", 0.7454, 0.2146, 0.708], ["Sr", 0.0945, 0.8938, 0.7506], ["O", 0.8023, 0.1568, 0.962], ["Sr", 0.1328, 0.3879, 0.8274], ["O", 0.7722, 0.0859, 0.7927], ["Sr", 0.0746, 0.4035, 0.8924], ["O", 0.1103, 0.5265, 0.6346], ["O", 0.4596, 0.2674, 0.9146], ["Sr", 0.6759, 0.9672, 0.6069], ["Sr", 0.8786, 0.8102, 0.6611], ["Mg", 0.6754, 0.674, 0.5979], ["O", 0.2032, 0.1553, 0.7509], ["Sr", 0.9036, 0.4624, 0.6649], ["O", 0.2744, 0.7496, 0.7545], ["Mg", 0.7289, 0.8907, 0.7909], ["Sr", 0.3477, 0.0051, 0.9312], ["O", 0.8711, 0.4083, 0.9135], ["O", 0.4884, 0.4566, 0.814], ["O", 0.8075, 0.4969, 0.8069], ["Sr", 0.3496, 0.6389, 0.6105], ["O", 0.7754, 0.5076, 0.6311], ["Sr", 0.2218, 0.1513, 0.6545], ["O", 0.1225, 0.4257, 0.7789], ["O", 0.1721, 0.8233, 0.5805], ["O", 0.3675, 0.1667, 0.9657], ["O", 0.2353, 0.365, 0.8658], ["Mg", 0.3479, 0.3471, 0.5992], ["O", 0.3324, 0.9882, 0.6982], ["O", 0.091, 0.1426, 0.8191], ["O", 0.527, 0.7664, 0.7878], ["O", 0.042, 0.0623, 0.965], ["O", 0.673, 0.3305, 0.689], ["Sr", 0.4589, 0.4209, 0.8772], ["Mg", 0.8541, 0.3449, 0.9485], ["O", 0.2038, 0.7221, 0.9089], ["Sr", 0.9741, 0.6581, 0.9278], ["O", 0.5651, 0.9943, 0.9138], ["O", 0.3704, 0.6375, 0.7039], ["Mg", 0.4741, 0.5348, 0.7075], ["Sr", 0.5617, 0.4472, 0.6547], ["Sr", 0.7983, 0.7629, 0.8727], ["O", 0.5363, 0.4797, 0.5821], ["Sr", 0.0026, 0.8928, 0.8168], ["Sr", 0.346, 0.9864, 0.6094], ["Sr", 0.4361, 0.2333, 0.7239], ["O", 0.5884, 0.7706, 0.5783], ["Sr", 0.0217, 0.3162, 0.6066], ["O", 0.872, 0.1198, 0.5787], ["Sr", 0.3629, 0.5795, 0.7618], ["O", 0.4629, 0.8754, 0.6344], ["Mg", 0.5885, 0.8805, 0.8852], ["Mg", 0.1481, 0.8749, 0.6811], ["O", 0.1521, 0.8121, 0.9621], ["Sr", 0.3223, 0.2014, 0.7963], ["Sr", 0.0873, 0.6318, 0.7882], ["O", 0.4629, 0.2176, 0.6321], ["Sr", 0.7666, 0.0644, 0.8399], ["Sr", 0.4386, 0.9415, 0.7985], ["O", 0.921, 0.445, 0.5798], ["O", 0.7529, 0.8271, 0.8269], ["Sr", 0.7402, 0.2753, 0.779], ["O", 0.969, 0.3411, 0.7024], ["O", 0.545, 0.4985, 0.7402], ["O", 0.1198, 0.8973, 0.6394], ["Sr", 0.7178, 0.612, 0.7782], ["O", 0.8838, 0.8794, 0.7735], ["O", 0.4526, 0.9408, 0.9665], ["Sr", 0.1006, 0.5871, 0.7235], ["O", 0.5088, 0.9039, 0.8513], ["Sr", 0.2231, 0.4665, 0.669], ["O", 0.222, 0.399, 0.5797], ["O", 0.6174, 0.1702, 0.7393], ["O", 0.0336, 0.4951, 0.9637], ["O", 0.5474, 0.0672, 0.5805], ["Sr", 0.2708, 0.6941, 0.9487], ["Sr", 0.5697, 0.8026, 0.6697], ["O", 0.6557, 0.8439, 0.9623], ["O", 0.1558, 0.6204, 0.8348], ["Sr", 0.7704, 0.5601, 0.7149], ["Sr", 0.0018, 0.6486, 0.6093], ["O", 0.6483, 0.6411, 0.6865], ["O", 0.8344, 0.7562, 0.9206], ["O", 0.0582, 0.9884, 0.6902], ["O", 0.0409, 0.1389, 0.6298], ["O", 0.3304, 0.3405, 0.6922], ["Sr", 0.6481, 0.3374, 0.5983], ["Mg", 0.6242, 0.9958, 0.9489], ["Sr", 0.0085, 0.1615, 0.7769], ["Sr", 0.8841, 0.0019, 0.9286], ["Sr", 0.4663, 0.9149, 0.7257], ["Sr", 0.0341, 0.9811, 0.5992], ["O", 0.0761, 0.2075, 0.9119], ["O", 0.6622, 0.416, 0.861], ["Sr", 0.2322, 0.2556, 0.9441], ["Sr", 0.0777, 0.1126, 0.8693], ["Mg", 0.5276, 0.3282, 0.9494], ["O", 0.801, 0.975, 0.882], ["Mg", 0.6152, 0.385, 0.8236], ["O", 0.703, 0.783, 0.6298], ["O", 0.8529, 0.725, 0.5805], ["O", 0.5355, 0.1978, 0.806]]}, "structure_after_r2scan": {"lattice_angstrom": [[9.567, 5.524, 0.0], [-9.567, 5.524, 0.0], [0.0, 0.0, 51.591]], "sites_fractional": [["Ga", 0.9849, 0.4895, 0.5462], ["Ga", 0.1711, 0.8256, 0.5461], ["Ga", 0.9981, 0.0001, 0.5373], ["Ga", 0.172, 0.3448, 0.5457], ["Ga", 0.3344, 0.6669, 0.538], ["Ga", 0.3248, 0.1633, 0.5471], ["Ga", 0.5056, 0.4986, 0.5472], ["Ga", 0.6512, 0.8213, 0.545], ["Ga", 0.5026, 0.0135, 0.5461], ["Ga", 0.6725, 0.3354, 0.537], ["Ga", 0.8334, 0.6768, 0.5462], ["Ga", 0.8388, 0.1594, 0.5463], ["N", 0.1592, 0.6545, 0.5315], ["N", 0.3304, 0.0002, 0.5326], ["N", 0.1643, 0.1725, 0.5316], ["N", 0.3431, 0.503, 0.5312], ["N", 0.4962, 0.8419, 0.5311], ["N", 0.4973, 0.3272, 0.5324], ["N", 0.6643, 0.6641, 0.5315], ["N", 0.8238, 0.9878, 0.531], ["N", 0.6764, 0.1687, 0.5312], ["N", 0.8327, 0.5102, 0.5307], ["N", 0.0069, 0.835, 0.532], ["N", 0.9991, 0.3306, 0.5323], ["Ga", 0.1641, 0.6648, 0.4936], ["Ga", 0.3329, 0.0002, 0.4949], ["Ga", 0.1684, 0.1695, 0.4936], ["Ga", 0.335, 0.499, 0.4934], ["Ga", 0.5011, 0.8363, 0.4934], ["Ga", 0.4976, 0.3327, 0.494], ["Ga", 0.6663, 0.6658, 0.4943], ["Ga", 0.8302, 0.9984, 0.4933], ["Ga", 0.668, 0.1648, 0.4934], ["Ga", 0.8354, 0.5036, 0.4932], ["Ga", 0.001, 0.8315, 0.4937], ["Ga", 0.9999, 0.333, 0.4947], ["N", 0.0, 0.5, 0.4811], ["N", 0.1667, 0.8333, 0.4811], ["N", 0.0, 0.0, 0.4811], ["N", 0.1667, 0.3333, 0.4811], ["N", 0.3333, 0.6667, 0.4811], ["N", 0.3333, 0.1667, 0.4811], ["N", 0.5, 0.5, 0.4811], ["N", 0.6667, 0.8333, 0.4811], ["N", 0.5, 0.0, 0.4811], ["N", 0.6667, 0.3333, 0.4811], ["N", 0.8333, 0.6667, 0.4811], ["N", 0.8333, 0.1667, 0.4811], ["Ga", 0.0, 0.5, 0.4432], ["Ga", 0.1667, 0.8333, 0.4432], ["Ga", 0.0, 0.0, 0.4432], ["Ga", 0.1667, 0.3333, 0.4432], ["Ga", 0.3333, 0.6667, 0.4432], ["Ga", 0.3333, 0.1667, 0.4432], ["Ga", 0.5, 0.5, 0.4432], ["Ga", 0.6667, 0.8333, 0.4432], ["Ga", 0.5, 0.0, 0.4432], ["Ga", 0.6667, 0.3333, 0.4432], ["Ga", 0.8333, 0.6667, 0.4432], ["Ga", 0.8333, 0.1667, 0.4432], ["N", 0.1667, 0.6667, 0.4308], ["N", 0.3333, 1.0, 0.4308], ["N", 0.1667, 0.1667, 0.4308], ["N", 0.3333, 0.5, 0.4308], ["N", 0.5, 0.8333, 0.4308], ["N", 0.5, 0.3333, 0.4308], ["N", 0.6667, 0.6667, 0.4308], ["N", 0.8333, 1.0, 0.4308], ["N", 0.6667, 0.1667, 0.4308], ["N", 0.8333, 0.5, 0.4308], ["N", 0.0, 0.8333, 0.4308], ["N", 1.0, 0.3333, 0.4308], ["Ga", 0.1667, 0.6667, 0.3928], ["Ga", 0.3333, 1.0, 0.3928], ["Ga", 0.1667, 0.1667, 0.3928], ["Ga", 0.3333, 0.5, 0.3928], ["Ga", 0.5, 0.8333, 0.3928], ["Ga", 0.5, 0.3333, 0.3928], ["Ga", 0.6667, 0.6667, 0.3928], ["Ga", 0.8333, 1.0, 0.3928], ["Ga", 0.6667, 0.1667, 0.3928], ["Ga", 0.8333, 0.5, 0.3928], ["Ga", 0.0, 0.8333, 0.3928], ["Ga", 1.0, 0.3333, 0.3928], ["N", 0.0, 0.5, 0.3804], ["N", 0.1667, 0.8333, 0.3804], ["N", 0.0, 0.0, 0.3804], ["N", 0.1667, 0.3333, 0.3804], ["N", 0.3333, 0.6667, 0.3804], ["N", 0.3333, 0.1667, 0.3804], ["N", 0.5, 0.5, 0.3804], ["N", 0.6667, 0.8333, 0.3804], ["N", 0.5, 0.0, 0.3804], ["N", 0.6667, 0.3333, 0.3804], ["N", 0.8333, 0.6667, 0.3804], ["N", 0.8333, 0.1667, 0.3804], ["Ga", 0.0, 0.5, 0.3425], ["Ga", 0.1667, 0.8333, 0.3425], ["Ga", 0.0, 0.0, 0.3425], ["Ga", 0.1667, 0.3333, 0.3425], ["Ga", 0.3333, 0.6667, 0.3425], ["Ga", 0.3333, 0.1667, 0.3425], ["Ga", 0.5, 0.5, 0.3425], ["Ga", 0.6667, 0.8333, 0.3425], ["Ga", 0.5, 0.0, 0.3425], ["Ga", 0.6667, 0.3333, 0.3425], ["Ga", 0.8333, 0.6667, 0.3425], ["Ga", 0.8333, 0.1667, 0.3425], ["N", 0.1667, 0.6667, 0.3301], ["N", 0.3333, 1.0, 0.3301], ["N", 0.1667, 0.1667, 0.3301], ["N", 0.3333, 0.5, 0.3301], ["N", 0.5, 0.8333, 0.3301], ["N", 0.5, 0.3333, 0.3301], ["N", 0.6667, 0.6667, 0.3301], ["N", 0.8333, 1.0, 0.3301], ["N", 0.6667, 0.1667, 0.3301], ["N", 0.8333, 0.5, 0.3301], ["N", 0.0, 0.8333, 0.3301], ["N", 1.0, 0.3333, 0.3301], ["H", 0.3333, 1.0, 0.3103], ["H", 0.1667, 0.1667, 0.3103], ["H", 0.3333, 0.5, 0.3103], ["H", 0.5, 0.8333, 0.3103], ["H", 0.6667, 0.6667, 0.3103], ["H", 0.6667, 0.1667, 0.3103], ["H", 0.8333, 0.5, 0.3103], ["H", 0.0, 0.8333, 0.3103], ["H", 1.0, 0.3333, 0.3103], ["Ga", 0.0067, 0.5011, 0.9977], ["Ga", 0.1656, 0.8373, 0.9965], ["Ga", 0.0043, 0.013, 0.9977], ["Ga", 0.1567, 0.3211, 0.005], ["Ga", 0.3354, 0.6687, 0.0082], ["Ga", 0.3383, 0.1646, 0.9998], ["Ga", 0.4961, 0.4924, 0.9977], ["Ga", 0.6675, 0.8369, 0.9973], ["Ga", 0.4881, 0.9928, 0.9998], ["Ga", 0.6702, 0.3347, 0.9992], ["Ga", 0.8347, 0.6674, 0.0053], ["Ga", 0.8263, 0.1604, 0.9964], ["N", 0.1669, 0.6688, 0.0122], ["N", 0.3262, 0.995, 0.0132], ["N", 0.1745, 0.1672, 0.0142], ["N", 0.3289, 0.495, 0.0118], ["N", 0.5038, 0.8327, 0.0137], ["N", 0.5044, 0.3354, 0.0126], ["N", 0.6631, 0.6648, 0.0106], ["N", 0.8318, 0.0001, 0.0116], ["N", 0.6611, 0.1626, 0.0115], ["N", 0.841, 0.5027, 0.0124], ["N", 0.9993, 0.8399, 0.011], ["N", 0.9931, 0.3281, 0.0118], ["Ga", 0.1639, 0.6675, 0.0504], ["Ga", 0.3324, 0.9993, 0.0501], ["Ga", 0.168, 0.165, 0.0512], ["Ga", 0.3337, 0.4979, 0.0511], ["Ga", 0.5036, 0.8366, 0.0512], ["Ga", 0.5006, 0.3329, 0.0498], ["Ga", 0.6647, 0.667, 0.0498], ["Ga", 0.8334, 0.0008, 0.0491], ["Ga", 0.666, 0.166, 0.0492], ["Ga", 0.8337, 0.4985, 0.0504], ["Ga", 0.0022, 0.8368, 0.0497], ["Ga", 0.9966, 0.3318, 0.0501], ["N", 0.0, 0.5, 0.0627], ["N", 0.1667, 0.8333, 0.0627], ["N", 0.0, 0.0, 0.0627], ["N", 0.1667, 0.3333, 0.0627], ["N", 0.3333, 0.6667, 0.0627], ["N", 0.3333, 0.1667, 0.0627], ["N", 0.5, 0.5, 0.0627], ["N", 0.6667, 0.8333, 0.0627], ["N", 0.5, 0.0, 0.0627], ["N", 0.6667, 0.3333, 0.0627], ["N", 0.8333, 0.6667, 0.0627], ["N", 0.8333, 0.1667, 0.0627], ["Ga", 0.0, 0.5, 0.1007], ["Ga", 0.1667, 0.8333, 0.1007], ["Ga", 0.0, 0.0, 0.1007], ["Ga", 0.1667, 0.3333, 0.1007], ["Ga", 0.3333, 0.6667, 0.1007], ["Ga", 0.3333, 0.1667, 0.1007], ["Ga", 0.5, 0.5, 0.1007], ["Ga", 0.6667, 0.8333, 0.1007], ["Ga", 0.5, 0.0, 0.1007], ["Ga", 0.6667, 0.3333, 0.1007], ["Ga", 0.8333, 0.6667, 0.1007], ["Ga", 0.8333, 0.1667, 0.1007], ["N", 0.1667, 0.6667, 0.1131], ["N", 0.3333, 1.0, 0.1131], ["N", 0.1667, 0.1667, 0.1131], ["N", 0.3333, 0.5, 0.1131], ["N", 0.5, 0.8333, 0.1131], ["N", 0.5, 0.3333, 0.1131], ["N", 0.6667, 0.6667, 0.1131], ["N", 0.8333, 1.0, 0.1131], ["N", 0.6667, 0.1667, 0.1131], ["N", 0.8333, 0.5, 0.1131], ["N", 0.0, 0.8333, 0.1131], ["N", 1.0, 0.3333, 0.1131], ["Ga", 0.1667, 0.6667, 0.151], ["Ga", 0.3333, 1.0, 0.151], ["Ga", 0.1667, 0.1667, 0.151], ["Ga", 0.3333, 0.5, 0.151], ["Ga", 0.5, 0.8333, 0.151], ["Ga", 0.5, 0.3333, 0.151], ["Ga", 0.6667, 0.6667, 0.151], ["Ga", 0.8333, 1.0, 0.151], ["Ga", 0.6667, 0.1667, 0.151], ["Ga", 0.8333, 0.5, 0.151], ["Ga", 0.0, 0.8333, 0.151], ["Ga", 1.0, 0.3333, 0.151], ["N", 0.0, 0.5, 0.1634], ["N", 0.1667, 0.8333, 0.1634], ["N", 0.0, 0.0, 0.1634], ["N", 0.1667, 0.3333, 0.1634], ["N", 0.3333, 0.6667, 0.1634], ["N", 0.3333, 0.1667, 0.1634], ["N", 0.5, 0.5, 0.1634], ["N", 0.6667, 0.8333, 0.1634], ["N", 0.5, 0.0, 0.1634], ["N", 0.6667, 0.3333, 0.1634], ["N", 0.8333, 0.6667, 0.1634], ["N", 0.8333, 0.1667, 0.1634], ["Ga", 0.0, 0.5, 0.2014], ["Ga", 0.1667, 0.8333, 0.2014], ["Ga", 0.0, 0.0, 0.2014], ["Ga", 0.1667, 0.3333, 0.2014], ["Ga", 0.3333, 0.6667, 0.2014], ["Ga", 0.3333, 0.1667, 0.2014], ["Ga", 0.5, 0.5, 0.2014], ["Ga", 0.6667, 0.8333, 0.2014], ["Ga", 0.5, 0.0, 0.2014], ["Ga", 0.6667, 0.3333, 0.2014], ["Ga", 0.8333, 0.6667, 0.2014], ["Ga", 0.8333, 0.1667, 0.2014], ["N", 0.1667, 0.6667, 0.2138], ["N", 0.3333, 1.0, 0.2138], ["N", 0.1667, 0.1667, 0.2138], ["N", 0.3333, 0.5, 0.2138], ["N", 0.5, 0.8333, 0.2138], ["N", 0.5, 0.3333, 0.2138], ["N", 0.6667, 0.6667, 0.2138], ["N", 0.8333, 1.0, 0.2138], ["N", 0.6667, 0.1667, 0.2138], ["N", 0.8333, 0.5, 0.2138], ["N", 0.0, 0.8333, 0.2138], ["N", 1.0, 0.3333, 0.2138], ["H", 0.3333, 1.0, 0.2335], ["H", 0.1667, 0.1667, 0.2335], ["H", 0.3333, 0.5, 0.2335], ["H", 0.5, 0.8333, 0.2335], ["H", 0.6667, 0.6667, 0.2335], ["H", 0.6667, 0.1667, 0.2335], ["H", 0.8333, 0.5, 0.2335], ["H", 0.0, 0.8333, 0.2335], ["H", 1.0, 0.3333, 0.2335], ["Sr", 0.8712, 0.5072, 0.8463], ["Sr", 0.4763, 0.6788, 0.8318], ["O", 0.9783, 0.6564, 0.6891], ["O", 0.6298, 0.0048, 0.6893], ["O", 0.394, 0.5086, 0.6301], ["O", 0.1696, 0.9102, 0.7891], ["Sr", 0.0591, 0.1757, 0.7093], ["O", 0.6972, 0.3721, 0.9646], ["O", 0.8855, 0.3014, 0.8556], ["O", 0.9, 0.6078, 0.7504], ["O", 0.288, 0.1639, 0.5812], ["O", 0.4684, 0.4704, 0.9628], ["Sr", 0.6592, 0.2484, 0.889], ["Sr", 0.6114, 0.6654, 0.9326], ["Sr", 0.231, 0.8185, 0.8608], ["O", 0.0375, 0.8826, 0.8604], ["O", 0.5352, 0.6782, 0.8904], ["Sr", 0.5014, 0.0779, 0.6635], ["Mg", 0.7103, 0.1888, 0.7085], ["Sr", 0.0426, 0.8825, 0.7474], ["O", 0.7932, 0.1614, 0.9616], ["Sr", 0.1005, 0.3872, 0.8248], ["O", 0.7443, 0.0851, 0.7921], ["Sr", 0.0592, 0.4088, 0.8894], ["O", 0.087, 0.5186, 0.6332], ["O", 0.4458, 0.271, 0.9149], ["Sr", 0.6481, 0.9658, 0.6046], ["Sr", 0.8512, 0.773, 0.6628], ["Mg", 0.6585, 0.6726, 0.5988], ["O", 0.1661, 0.1476, 0.7479], ["Sr", 0.884, 0.4427, 0.6655], ["O", 0.2547, 0.7358, 0.7524], ["Mg", 0.699, 0.889, 0.7907], ["Sr", 0.3398, 0.0043, 0.9295], ["O", 0.8611, 0.4177, 0.9128], ["O", 0.4636, 0.461, 0.8077], ["O", 0.7726, 0.4865, 0.8053], ["Sr", 0.3191, 0.6498, 0.6066], ["O", 0.7574, 0.5042, 0.632], ["Sr", 0.2132, 0.1253, 0.6581], ["O", 0.0924, 0.4247, 0.7763], ["O", 0.1861, 0.7854, 0.5796], ["O", 0.3593, 0.1657, 0.9654], ["O", 0.2231, 0.3797, 0.8619], ["Mg", 0.303, 0.3329, 0.6038], ["O", 0.3103, 0.9819, 0.6926], ["O", 0.0659, 0.1455, 0.8161], ["O", 0.4969, 0.7675, 0.7884], ["O", 0.0398, 0.106, 0.9676], ["O", 0.647, 0.3117, 0.6884], ["Sr", 0.4381, 0.4218, 0.878], ["Mg", 0.8486, 0.3502, 0.9475], ["O", 0.2023, 0.7501, 0.9087], ["Sr", 0.9701, 0.6694, 0.9264], ["O", 0.5569, 0.0057, 0.9148], ["O", 0.3574, 0.6343, 0.6987], ["Mg", 0.4505, 0.5254, 0.7063], ["Sr", 0.5405, 0.4291, 0.6558], ["Sr", 0.7872, 0.779, 0.8722], ["O", 0.529, 0.4791, 0.5818], ["Sr", 0.9775, 0.8958, 0.8146], ["Sr", 0.3183, 0.9848, 0.6075], ["Sr", 0.4034, 0.2131, 0.7228], ["O", 0.5726, 0.7665, 0.5774], ["Sr", 0.0028, 0.3223, 0.6046], ["O", 0.8621, 0.1121, 0.5793], ["Sr", 0.3431, 0.568, 0.7641], ["O", 0.4461, 0.874, 0.6317], ["Mg", 0.5704, 0.8817, 0.8872], ["Mg", 0.122, 0.8508, 0.6807], ["O", 0.14, 0.8105, 0.9623], ["Sr", 0.2889, 0.1994, 0.7924], ["Sr", 0.0623, 0.6364, 0.787], ["O", 0.4381, 0.2077, 0.6323], ["Sr", 0.7297, 0.0587, 0.8393], ["Sr", 0.4085, 0.9415, 0.7862], ["O", 0.9024, 0.4406, 0.578], ["O", 0.7281, 0.8293, 0.827], ["Sr", 0.708, 0.2695, 0.7771], ["O", 0.926, 0.3133, 0.705], ["O", 0.5171, 0.4833, 0.7387], ["O", 0.0881, 0.883, 0.6376], ["Sr", 0.6839, 0.6038, 0.7775], ["O", 0.8479, 0.8737, 0.7722], ["O", 0.441, 0.9319, 0.9668], ["Sr", 0.0647, 0.5545, 0.726], ["O", 0.4854, 0.8955, 0.8546], ["Sr", 0.2234, 0.4614, 0.6632], ["O", 0.2082, 0.4075, 0.5791], ["O", 0.5711, 0.1346, 0.7387], ["O", 0.0311, 0.4937, 0.9632], ["O", 0.5327, 0.0729, 0.5796], ["Sr", 0.2625, 0.6948, 0.9468], ["Sr", 0.553, 0.7873, 0.6658], ["O", 0.6562, 0.8499, 0.9624], ["O", 0.1175, 0.6161, 0.8343], ["Sr", 0.7395, 0.5356, 0.715], ["Sr", 0.9808, 0.6464, 0.6093], ["O", 0.6278, 0.6262, 0.6852], ["O", 0.8387, 0.7766, 0.92], ["O", 0.0284, 0.9643, 0.6902], ["O", 0.1187, 0.2098, 0.6263], ["O", 0.3111, 0.3293, 0.6896], ["Sr", 0.6153, 0.3301, 0.599], ["Mg", 0.616, 0.9973, 0.9493], ["Sr", 0.9748, 0.1609, 0.7744], ["Sr", 0.8817, 0.0187, 0.9276], ["Sr", 0.4257, 0.8803, 0.7198], ["Sr", 0.9785, 0.9778, 0.6059], ["O", 0.0752, 0.2203, 0.9099], ["O", 0.6218, 0.3974, 0.8585], ["Sr", 0.2346, 0.2663, 0.9414], ["Sr", 0.0589, 0.1231, 0.8659], ["Mg", 0.5209, 0.3273, 0.9494], ["O", 0.7844, 0.9842, 0.8826], ["Mg", 0.5765, 0.3758, 0.8207], ["O", 0.7426, 0.8277, 0.6264], ["O", 0.8425, 0.7273, 0.5801], ["O", 0.4989, 0.194, 0.8014]]}, "definitions": "The barrier for holes is the channel's valence edge less the insulator's, and that for electrons is the insulator's conduction edge less the channel's. By our own rule, the glass's valence edge passes over one filled level for every 20 anions, which in oxides usually puts it 0.2 to 0.7 eV under the highest, and with nitrogen can put it further. Its conduction edge passes over up to as many empty levels that are spread over fewer than ten atoms.", "run_times": ["r²SCAN and HSE06 on the channel's crystal (4 atoms): 11 s on 16 vCPUs (Intel Xeon).", "melt, quench and vibrations of the glass with PET-MAD, 6 runs (110 atoms): 1,701 to 2,383 s each on 4 vCPUs (AMD EPYC).", "r²SCAN relaxation of the glass in the DFT code, 6 runs (110 atoms): 141 to 866 s each on 16 vCPUs (AMD EPYC, Intel Xeon).", "levels of the glass in the DFT code, once with HSE06 and twice with dielectric-dependent PBE0, 6 runs (110 atoms): 374 to 1,524 s each on 16 vCPUs (AMD EPYC, Intel Xeon).", "melt and quench of the insulator on the channel with PET-MAD, 10 runs (287 atoms): 663 to 1,899 s each on 16 vCPUs (AMD EPYC, Intel Xeon).", "r²SCAN relaxation of the stack in the DFT code, 10 runs (377 atoms): 468 to 1,275 s each on 16 vCPUs (AMD EPYC, Intel Xeon)."]}